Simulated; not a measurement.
{"formula": "Ti8IrPd3", "space_group": "P4/mmm", "property": "Mössbauer parameters", "of": {"nucleus": "193Ir"}, "method": {"name": "r²SCAN", "program": "dft", "known_error": "These runs use's own PAW data, which differ from the ground state's."}, "notes": ["Spin–orbit coupling is left out, which can move the gradients at and beside Ir. In our tests it moved some heavy elements' by next to nothing, and Bi's in Bi₂Se₃ by over half."], "structure": {"cell": {"a": 3.083, "c": 19.893}, "sites": [["Ti", "2g", 0, 0, 0.1655], ["Ti", "2g", 0, 0, 0.3309], ["Ti", "2h", 0.5, 0.5, 0.0794], ["Ti", "2h", 0.5, 0.5, 0.4174], ["Ir", "1a", 0, 0, 0], ["Pd", "1b", 0, 0, 0.5], ["Pd", "2h", 0.5, 0.5, 0.2482]], "relaxed_in": "r²SCAN", "starting_structure": "a guess, made by putting other elements into another crystal's structure, and relaxing or resizing it with learned potentials"}, "values": {"sites": {"Ir": {"isomer_shift_mm_per_s": 1.39, "quadrupole_splitting_mm_per_s": -2.2, "Vzz_1e21_V_per_m2": -14.3, "asymmetry": 0, "Vzz_axis": "along c"}}}, "ground_state": {"method": "r²SCAN", "program": "dft", "energy_above_hull_meV_per_atom": 4, "magnetic_order": "none"}, "notes_on_the_results": {"notes": ["The parameters are for atoms at rest. Velocities are for the γ ray of 73 keV. The splitting has the sign of eQVzz, for the ground level's tabulated quadrupole moment Q of +751 mb (Stone, IAEA, INDC(NDS)-0833, 2021).", "By Löwdin's projections in the DFT code, Ir's d orbitals hold 8.01 electrons, and dxy + dx²−y² − (dxz + dyz)/2 − dz² is +0.05, with z along the axis of Vzz. These counts move charge from anions to cations, so they compare only between sites with like neighbours, and to about 0.03 electron. A positive imbalance makes Vzz more positive, but uneven p orbitals, which aren't counted, often outweigh it.", "The isomer shift is against Ir metal, from the density at the nucleus by a straight line that is fitted to the measured shifts of 7 sites. So few sites make the known error itself unsure, and five of them are complex ions, which we calculated in salts of our own choice."]}, "run_times": {"this_property": ["r²SCAN single point with electric field gradients (12 atoms, 968 k-points): 85 s on 4 vCPUs (Intel Xeon).", "r²SCAN single point with electric field gradients on a coarser k-mesh as a check (12 atoms, 512 k-points): 28 s on 4 vCPUs (Intel Xeon).", "r²SCAN single point (12 atoms, 512 k-points): 37 s on 4 vCPUs (AMD EPYC).", "Together these used 10 vCPU-minutes."]}}